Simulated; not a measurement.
{"formula": "CsBe2VCl8", "space_group": "R-3", "property": "refractive index and optical absorption", "method": {"name": "r²SCAN+U+rVV10 by independent particles, moved to HSE06's gap, without excitons, local fields, phonons or spin–orbit coupling", "program": "dft", "known_error": "We have no test on magnets, and in our tests on 54 other crystals with direct gaps over 1.2 eV, it missed the refractive index measured below the gap by 3% on average."}, "notes": ["In a magnet one shift for all transitions is crude, and those within an ion's own shell, which colour many such crystals, are missing.", "The onsets share the error of HSE06's gap. In our tests on 44 magnetic insulators of 3d metals, HSE06 missed the measured gap, mostly an edge of absorption, by 0.7 eV on average, and was usually too wide.", "Coordinates of k are in the reciprocal axes of the conventional cell.", "The remaining notes are on the crystal's structure and ground state.", "In our tests on five chlorides and bromides, the gap in r²SCAN with a U was up to 1.5 eV too narrow.", "r²SCAN+U+rVV10 can choose the wrong magnetic order, or give one to a crystal that really has none."], "caution": "The crystal's structure or ground state is in some doubt; see the notes after the results.", "values": {"refractive_index_at_long_wavelengths": 1.82, "electronic_permittivity": 3.3, "refractive_index_at_589_nm": 1.87, "birefringence_at_long_wavelengths": 0.001, "birefringence_at_589_nm": 0.004, "abbe_number": 15, "onset_of_direct_absorption_at_1_per_μm_eV": 2.8, "onset_above_band_gap_eV": 0.07, "onset_of_direct_absorption_at_10_per_μm_eV": 4.41, "direct_absorption_at_589_nm_per_μm": 0, "efficiency_of_an_ideal_solar_cell_0.5_μm_thick_by_direct_absorption_percent": 6.5}, "structure": {"cell": {"a": 5.988, "c": 26.972}, "sites": [["Cs", "3a", 0, 0, 0], ["Be", "6c", 0, 0, 0.2426], ["V", "3b", 0, 0, 0.5], ["Cl", "6c", 0, 0, 0.3145], ["Cl", "18f", 0.0004, 0.3464, 0.1153]], "relaxed_in": "r²SCAN+U+rVV10 (U = 1 eV on V)", "starting_structure": "a calculated one from the Alexandria database"}, "ground_state": {"method": "r²SCAN+U+rVV10", "program": "dft", "energy_above_hull_meV_per_atom": 39, "magnetic_order": "ferromagnetic", "kind_of_order_is_decided_in_this_method": false}, "notes_on_the_results": {"notes": ["Every transition is moved up by 1.25 eV, which makes the least direct gap 2.77 eV, as in HSE06. The band gap in HSE06 is 2.74 eV, and without phonons nothing is absorbed between the two.", "The transition across r²SCAN+U+rVV10's least direct gap, at the zone-boundary point k = (0, 0.5, 1), is forbidden or nearly so: its Kane energy 2|p|²/m is under 0.01 eV. No transition at that point up to 3.0 eV higher has a mean Kane energy of 1 eV.", "Some polarisation reaches 1 per μm at 2.79 eV, and at 2.93 eV all of them do, a spread of 0.14 eV. By axis, it is first reached at 2.79 eV across c and 2.93 eV along c.", "Up to 10 eV, the mean ε₂, smoothed by 0.1 eV, has 5 peaks, of which the lowest in energy and the most prominent are 0.52 at 3.2 eV, 0.62 at 3.6 eV, 1.6 at 6.1 eV and 1.0 at 7.9 eV.", "Sunlight (AM1.5G) offers 3.6 mA/cm² above the band gap of 2.74 eV, of which a film 500 nm thick on a mirror, with no reflection at its front, absorbs 2.9. With only the radiative loss of a perfect absorber with that gap, a film's efficiency would be 6.5%.", "The remaining notes are on the crystal's structure and ground state.", "The crystal's relaxation moved far from the starting structure.", "The magnetic order is undecided, since the lowest states are too close to rank with confidence."]}, "run_times": {"this_property": ["HSE06 single point (12 atoms, 32 k-points, spin-polarised): 19 s on 16 vCPUs (Intel Xeon).", "r²SCAN+U+rVV10 single point with independent-particle optics (12 atoms, 196 k-points, 99 bands, k·p interpolation between the k-points, spin-polarised): 66 s on 16 vCPUs (Intel Xeon).", "r²SCAN+U+rVV10 single point with independent-particle optics (12 atoms, 196 k-points, 1 k-point for the optics, 26 empty bands, spin-polarised): 32 s on 16 vCPUs (Intel Xeon).", "Together these used 31 vCPU-minutes."]}}